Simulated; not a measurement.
{"formula": "Ba2Mg(BO3)2", "space_group": "R-3m", "property": "surface energy and band edges", "of": {"face": "(0 1 -1 5)", "termination": "O, with 2 O at 0.15 Å beneath it as cut"}, "method": {"name": "r²SCAN on a slab, with HSE06 for the band edges that are marked so", "program": "dft", "known_error": "In our tests on ten faces, ionisation energies were on average 0.4 eV off in HSE06 and 0.8 in r²SCAN, and up to 1.1 and 1.7 too low (MgO), and seven faces' affinities 0.3 and 0.4 eV off on average, and up to 0.9 and 1.2; the surface energy is untested."}, "notes": ["The band edges are the crystal's own, and leave out the face's states in the gap.", "The cut breaks 15.7 Ba–O (2.74 to 2.98 Å) and 3.9 Mg–O (2.12 Å) bonds per nm², besides 11.8 Ba–O (3.37 Å) contacts, for the two new faces together.", "The slab is bare and stoichiometric. A learned potential (PET-OMat) chose its cut and starting positions, from which r²SCAN relaxed it, with its middle held. A reconstruction may have been missed.", "The remaining notes are on the crystal's structure and ground state.", "The gap in r²SCAN is typically 20 to 30% too narrow, by our tests."], "caution": "Some of these results are doubtful; see the notes after them.", "values": {"surface_energy_J_per_m2": 0.68, "ionisation_energy_eV": 5.07, "electron_affinity_eV": -0.53, "ionisation_energy_hse06_eV": 5.88, "electron_affinity_hse06_eV": -0.73, "gap_at_face_eV": 4.11, "filled_surface_states_above_valence_top_eV": 0.23, "empty_surface_states_below_conduction_bottom_eV": 1.26, "tensile_surface_stress_averaged_over_directions_N_per_m": 0.3, "outer_atoms_move_out_from_slab_middle_A": {"O": -0.03}}, "structure": {"cell": {"a": 5.352, "c": 16.563}, "sites": [["Ba", "6c", 0, 0, 0.2238], ["Mg", "3a", 0, 0, 0], ["B", "6c", 0, 0, 0.4101], ["O", "18h", 0.1495, 0.8505, 0.5908]], "relaxed_in": "r²SCAN", "starting_structure": "a measured one from the Crystallography Open Database", "slab": {"atoms": 66, "thickness_A": 16.2, "surface_cell": {"a": 5.35, "b": 9.87, "gamma": 74.3}}}, "ground_state": {"method": "r²SCAN", "program": "dft", "energy_above_hull_meV_per_atom": 0, "magnetic_order": "none"}, "notes_on_the_results": {"notes": ["The lowest of the face's empty states lies only 0.73 eV under the vacuum level, and so may reach well outside the face.", "The surface stress isn't converged with thickness: a thinner slab gives 0.0 N/m."]}, "run_times": {"this_property": ["The learned potential PET-OMat, first guess at the structure, which DFT may not use (11 atoms): 10 s on 4 vCPUs (AMD EPYC).", "The learned potential PET-OMat, screening and relaxations of candidate slabs, 3 runs (at most 128 atoms): from 1.7 min (1 face) to 7.6 min (12 faces) on 16 vCPUs (AMD EPYC), summing to 12 min.", "r²SCAN relaxation in a fixed cell (22 atoms, 9 k-points, cell with vacuum, 4 steps): 15 s on 4 vCPUs (AMD EPYC).", "r²SCAN relaxation in a fixed cell, 5 runs (cell with vacuum): from 8 s (33 atoms, 9 k-points, 4 steps) to 72 s (99 atoms, 6 k-points, 7 steps) on 16 vCPUs (AMD EPYC), summing to 2.9 min.", "r²SCAN single point, 7 runs: from 5 s (11 atoms, 80 k-points) to 34 s (66 atoms, 3 k-points, cell with vacuum) on 4 vCPUs (AMD EPYC), summing to 1.7 min.", "r²SCAN single point, 5 runs (cell with vacuum): from 10 s (44 atoms, 9 k-points) to 37 s (99 atoms, 8 k-points) on 16 vCPUs (AMD EPYC), summing to 1.9 min.", "r²SCAN single point with band energies, 3 runs (cell with vacuum): from 10 s (33 atoms, 16 k-points, bands at 12 k-points) to 81 s (99 atoms, 8 k-points, bands at 18 k-points) on 16 vCPUs (AMD EPYC), summing to 2.3 min.", "r²SCAN single point with band energies, 2 runs (11 atoms, bands at 1 k-point): 6 s (50 k-points) and 7 s (4×4×4 k-mesh) on 4 vCPUs (AMD EPYC).", "HSE06 single point with band energies (11 atoms, 50 k-points, bands at 1 k-point): 11 s on 16 vCPUs (AMD EPYC).", "HSE06 single point, 3 runs (cell with vacuum): from 34 s (22 atoms, 9 k-points) to 16 min (66 atoms, 3 k-points) on 16 vCPUs (AMD EPYC), summing to 29 min.", "Together these used 13 vCPU-hours.", "These runs were for 3 cuts of its faces together."]}}